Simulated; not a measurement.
{"formula": "C15H10BBrF2N2", "space_group": "P-1", "property": "refractive index and optical absorption", "method": {"name": "r²SCAN+rVV10 by independent particles, moved to HSE06's gap, without excitons, local fields, phonons or spin–orbit coupling", "program": "dft", "known_error": "In our tests on three crystals of molecules or rare-gas atoms the refractive index was 6 to 9% too high, partly because their relaxed cells are denser than the measured ones."}, "notes": ["Local fields, which are strong in a molecule or a molecular ion, would lower the index most along its bonds, and can halve the birefringence.", "The onsets rest on HSE06's gap, which is too narrow in such crystals, and leave out excitons, which lower a real edge and so take back much of that error, or reverse it. In our two tests, that gap lay 0.3 and 0.4 eV above the measured edge of absorption.", "Coordinates of k are in the reciprocal axes of the conventional cell."], "caution": "The crystal's structure or ground state is in some doubt; see the notes after the results.", "values": {"refractive_index_at_long_wavelengths": 2.01, "electronic_permittivity": 4.04, "refractive_index_at_589_nm": 2.49, "refractive_index_at_589_nm_by_polarisation": {"at 50° from c": 1.64, "at 41° from c": 2.33, "at 39° from b": 3.24}, "birefringence_at_long_wavelengths": 0.651, "birefringence_at_589_nm": 1.595, "abbe_number": null, "onset_of_direct_absorption_at_1_per_μm_eV": 2.27, "onset_above_band_gap_eV": 0.0, "onset_of_direct_absorption_at_10_per_μm_eV": 2.32, "direct_absorption_at_589_nm_per_μm": 0, "efficiency_of_an_ideal_solar_cell_0.5_μm_thick_by_direct_absorption_percent": 17.1}, "structure": {"cell": {"a": 7.64, "b": 7.664, "c": 11.602, "alpha": 82.66, "beta": 76.3, "gamma": 75.48}, "sites": [["C", "2i", 0.0266, 0.4981, 0.2624], ["C", "2i", 0.0396, 0.3111, 0.0984], ["C", "2i", 0.0352, 0.0729, 0.6325], ["C", "2i", 0.0382, 0.3214, 0.7089], ["C", "2i", 0.047, 0.7621, 0.9696], ["C", "2i", 0.0644, 0.5773, 0.811], ["C", "2i", 0.1752, 0.3877, 0.3081], ["C", "2i", 0.177, 0.0257, 0.6956], ["C", "2i", 0.1802, 0.181, 0.7436], ["C", "2i", 0.2492, 0.1993, 0.3063], ["C", "2i", 0.2388, 0.7213, 0.948], ["C", "2i", 0.2579, 0.5398, 0.7909], ["C", "2i", 0.346, 0.6103, 0.8595], ["C", "2i", 0.371, 0.153, 0.3826], ["C", "2i", 0.3727, 0.3132, 0.4283], ["H", "2i", -0.0112, -0.0133, 0.5856], ["H", "2i", -0.0336, 0.8484, 0.0393], ["H", "2i", 0.1894, 0.2844, 0.0789], ["H", "2i", 0.2129, 0.1087, 0.257], ["H", "2i", 0.2648, 0.8929, 0.7038], ["H", "2i", 0.2731, 0.194, 0.7974], ["H", "2i", 0.3414, 0.4593, 0.7188], ["H", "2i", 0.4483, 0.0192, 0.4036], ["H", "2i", 0.451, 0.3327, 0.49], ["H", "2i", 0.4956, 0.5815, 0.8423], ["B", "2i", 0.2231, 0.6542, 0.4066], ["N", "2i", 0.0475, 0.7514, 0.3603], ["N", "2i", 0.2566, 0.4534, 0.3835], ["Br", "2i", 0.3565, 0.824, 0.0407], ["F", "2i", 0.2001, 0.6747, 0.5271], ["F", "2i", 0.3737, 0.7259, 0.3441]], "relaxed_in": "r²SCAN+rVV10", "starting_structure": "a measured one from the Crystallography Open Database"}, "ground_state": {"method": "r²SCAN+rVV10", "program": "dft", "energy_above_hull_meV_per_atom": 249, "magnetic_order": "none"}, "notes_on_the_results": {"notes": ["Every transition is moved up by 0.49 eV, which makes the least direct gap 2.27 eV, as in HSE06. That is also its band gap.", "The transition across r²SCAN+rVV10's least direct gap, at the zone-boundary point k = (0.5, 0, 0.5), is weak: its Kane energy 2|p|²/m is 0.92 eV, as a mean over polarisations. The first transition at that point whose mean Kane energy is 1 eV or more lies 0.18 eV higher. But absorption is strong just above that gap, so the transition across the least direct gap doesn't describe the edge.", "Some polarisation reaches 1 per μm at 2.27 eV, and at 3.44 eV all of them do, a spread of 1.17 eV. The first polarisation lies at 38° from b and the last at 51° from a, 90° apart.", "Up to 9 eV, the mean ε₂, smoothed by 0.1 eV, has 6 peaks, of which the lowest in energy and the most prominent are 6.4 at 2.5 eV, 3.7 at 3.2 eV, 4.1 at 5.8 eV and 1.9 at 7.1 eV.", "The mean index doesn't rise from 656 nm to 486, where it is 2.29 and 2.16, so it has no Abbe number.", "Sunlight (AM1.5G) offers 9.5 mA/cm² above the band gap of 2.27 eV, of which a film 500 nm thick on a mirror, with no reflection at its front, absorbs 9.4. With only the radiative loss of a perfect absorber with that gap, a film's efficiency would be 17.1%.", "The remaining notes are on the crystal's structure and ground state.", "Its volume ends 8% smaller than in the measured structure from which it began. The calculation leaves out thermal and zero-point expansion.", "In our tests on crystals of molecules, so narrow a gap in r²SCAN+rVV10 was typically 25 to 40% narrower than HSE06's, which may itself be too narrow."]}, "run_times": {"this_property": ["HSE06 single point with band energies (62 atoms, 18 k-points, bands at 6 k-points): 30 s on 32 vCPUs (AMD EPYC).", "r²SCAN+rVV10 single point with independent-particle optics (62 atoms, 32 k-points, 8-point k-mesh for the optics, 256 bands, k·p interpolation between the k-points): 39 s on 16 vCPUs (AMD EPYC).", "r²SCAN+rVV10 single point with independent-particle optics (62 atoms, 32 k-points, 1 k-point for the optics, 81 empty bands): 42 s on 16 vCPUs (Intel Xeon).", "Together these used 38 vCPU-minutes."]}}